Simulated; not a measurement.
{"formula": "Y2Te3", "space_group": "R-3m", "property": "point defect", "of": {"defect": "Sb on Te's site", "site": ["Te", "3a", 0, 0, 0]}, "method": {"name": "HSE06 supercell at one k-point, with the atoms held where r²SCAN+rVV10 left them after a search in PBEsol, and corrected for its size", "program": "VASP 6.6.1, with our DFT code for the band gap and the permittivities, and pydefect 0.10.1 for the correction"}, "notes": ["Only the nearest neighbours are listed, so longer bonds may be left out.", "The remaining notes are on the crystal's structure and ground state.", "The gap in r²SCAN+rVV10 is typically 20 to 30% too narrow, by our tests.", "With spin–orbit coupling a gap in r²SCAN+rVV10 is usually too narrow, so it needn't be nearer the real one than the gap without."], "caution": "Some of these results are doubtful; see the notes after them.", "values": {"host_band_gap_eV": 1.51, "stable_charges": [0, -1], "transition_levels": [{"charges": "0/-1", "above_valence_band_eV": null, "below_conduction_band_eV": null}]}, "structure": {"cell": {"a": 4.365, "c": 31.413}, "sites": [["Y", "6c", 0, 0, 0.3969], ["Te", "3a", 0, 0, 0], ["Te", "6c", 0, 0, 0.2196]], "relaxed_in": "r²SCAN+rVV10", "starting_structure": "a calculated one from the Alexandria database"}, "ground_state": {"method": "r²SCAN+rVV10", "program": "our DFT code", "energy_above_hull_meV_per_atom": 74, "magnetic_order": "none"}, "notes_on_the_results": {"notes": ["Charges from +1 to −1 were calculated, in a supercell of 50 atoms whose images lie 11.5 Å apart. There, at one mean-value k-point, away from Γ, VASP relaxed ten defect structures with PBEsol, and then, with r²SCAN+rVV10, the best at each charge that the defect held. A relaxation stops, often at its first step in the second functional, once it is predicted to gain under 4 meV more in the first or 8 meV in the second, and that gain is counted. One that runs out of steps may have up to 50 meV left. The size correction (after Kumagai and Oba) uses a static permittivity of 7.7 to 17.2 by axis. Of two sites it is on the one that is lowest at a charge of −1, by 0.98 eV in PBEsol. Its other charges were started only there, and on another site its levels may differ.", "VASP then ran HSE06 on three of the defect's structures and on the perfect cell, with the atoms held. Those are the states that were stable in r²SCAN or might become so, and the hybrid hasn't tested any other charge. The valence-band top is the perfect cell's highest level, moved by r²SCAN's step from its k-point to the true top, and the gap of 1.5 eV is HSE06's by our DFT code. These values leave out spin–orbit coupling, which narrows the ground state's gap by 0.21 eV.", "A carrier is widely spread in the hybrid. In so small a cell its exchange with itself and the size correction then make its level too deep, so that isn't settled. In our tests such acceptors came out 0.15 to 0.35 eV deeper than measured.", "As the Fermi level rises through the gap, the defect's charge goes from 0 to −1. (0/−1) isn't settled, and came out 0.07 eV above the valence-band top and 1.44 eV below the conduction-band bottom. No positive state was found to be stable in the gap (though the crossing (+1/0) lies only 0.29 eV inside the valence band).", "Counting from the valence-band top, the study from r²SCAN+rVV10's energies, in the same gap, has (0/−1) shallow, about 0.051 eV from the valence-band top by a hydrogen-like model.", "At a charge of −1, it has 6 Y at 3.13 Å, where Te had 6 Y at 3.22 Å. At a charge of 0, with one unpaired electron, it has 6 Y at 3.15 Å, where Te had 6 Y at 3.22 Å.", "At a charge of 0 a carrier has a wide orbital, which in so small a cell gains up to 0.08 eV too much by exchange with itself, so it may be bound that much less.", "The remaining notes are on the crystal's structure and ground state.", "The crystal lies 74 meV per atom above another structure of this formula, one from the Materials Project in space group Fddd."], "on_the_method": {"known_error": "Only two deep acceptors' levels were checked, which were 0.06 and 0.13 eV deeper than measured."}}, "run_times": {"this_property": ["Our DFT code, r²SCAN single point, 2 runs (5 atoms): 5 s (64 k-points) and 9 s (338 k-points) on 4 vCPUs (Intel Xeon).", "Our DFT code, r²SCAN single point with band energies, 4 runs (5 atoms): from 7 s (64 k-points, bands at 19 k-points) to 9 s (64 k-points, bands at 49 k-points) on 4 vCPUs (Intel Xeon), summing to 31 s.", "Our DFT code, HSE06 single point with band energies (5 atoms, 100 k-points, bands at 4 k-points): 80 s on 16 vCPUs (Intel Xeon).", "Our DFT code, r²SCAN DFPT Γ-point phonons, permittivity and Born charges with their ground state (5 atoms, 100 k-points, 500-point k-mesh for the density and further k-points of its own for the field's response): 71 s on 16 vCPUs (Intel Xeon).", "pydefect, finite-size charge corrections, 12 runs: 2 to 4 s each on 4 vCPUs (AMD EPYC), summing to 28 s.", "Its runs, timed or not, include those on the perfect crystal, and the semilocal search for the defect's structures."]}}